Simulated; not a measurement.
{"material": "amorphous Pr₀.₇Zr₀.₃O₁N₀.₄₃ on GaN", "family": "amorphous insulators on GaN and silicon carbide", "design": {"channel": "GaN", "host": "Pr", "guest": "Zr", "share": 0.3, "nitrogen": 0.3}, "what": "one cell of amorphous Pr₀.₇Zr₀.₃O₁N₀.₄₃", "formula": "Pr28Zr12N18O39", "method": "Quenched from the melt with the learned potential PET-MAD, which also gave the vibrations, and relaxed with its cell in r²SCAN (our DFT code). The gap with vibrations is from one snapshot, so its difference from the gap at rest is noisy. A gap is at Γ. It passes over one filled level for every 20 anions, and up to as many empty ones that are spread over fewer than ten atoms. The optical permittivity is from r²SCAN in VASP.", "check_against_measurements": {"summary": "Barriers for holes were compared with 18 photoemission values from three groups, mostly of simple oxides on GaN. A change of insulator within one group's values was 0.63 eV off, against 1.03 eV for predicting no change, but among the metal oxides alone it was hardly better than predicting no change. Barriers for electrons failed the same check (1.6 eV off, no better than no change), and oxynitrides, the interface's own dipole and the other properties are unchecked.", "properties": {"barrier for holes": {"bar": "missed, with an error in a change of 0.63 eV, where 0.5 was allowed and predicting no change gives 1.03", "least_change_taken_as_resolved": "0.65 eV"}}, "failed": {"barrier for electrons": "an error in a change of 1.63 eV, against a bar of 0.50 and 1.60 for predicting no change"}}, "known_limit": "Against 12 measured cases on GaN and SiC, ten of this method's conduction edges were within about 0.8 eV, as often high as low. MgO's was about 3 eV too low, and that of an oxide of Al and Ti 1.5 eV too high. So a change in the barrier for electrons between insulators was no better than predicting none. Where our DFT code holds a lanthanide's 4f shell in the core, it uses pslibrary's PAW files with an added f projector. That projector was set by agreement with VASP, so a repeat in VASP isn't wholly independent.", "caveats": ["The learned potential treated Pr as La. DFT has Pr with its 4f shell in the core, so the edges leave out any 4f levels.", "By our own rule, a cell is partly crystallised if its cations' strongest Bragg peak is over half a perfect crystal's. Glassy ones have 0.15 to 0.4 of it, and some lie between.", "The hybrid's gaps of these glasses can miss those of real films by about 2 eV either way. Silica's is 9.9 eV against a measured 8.9 (Afanas'ev and Stesmans, 2000), and MgO's barriers on GaN are 2.3 eV for holes and 0.1 for electrons, against a measured 1.2 and 2.8 (Supardan and colleagues, 2019)."], "quench_ps": 13.8, "partly_crystallised": false, "density_g_cm3": 5.806, "optical_permittivity_zz": 4.902, "gap_ev": {"r2scan": 2.635, "hse06": 3.349, "dielectric_dependent_pbe0": 3.743, "dielectric_dependent_pbe0_with_vibrations": 3.701}, "cations": {"Pr": {"anions_around": 5.893, "median_bond_angstrom": 2.454}, "Zr": {"anions_around": 5.25, "median_bond_angstrom": 2.123}}, "largest_force_left_ev_angstrom": 0.048, "structure_from_learned_potential": {"lattice_angstrom": [[11.956, 0.0, 0.0], [0.0, 11.956, 0.0], [0.0, 0.0, 11.956]], "sites_fractional": [["O", 0.9438, 0.099, 0.3933], ["Pr", 0.6048, 0.4437, 0.2065], ["Pr", 0.9596, 0.418, 0.3782], ["Pr", 0.1729, 0.0077, 0.8078], ["O", 0.5187, 0.4875, 0.7921], ["O", 0.2828, 0.7896, 0.4644], ["O", 0.424, 0.5265, 0.5347], ["Pr", 0.4371, 0.8859, 0.8253], ["O", 0.15, 0.521, 0.3629], ["Pr", 0.1433, 0.1022, 0.3561], ["N", 0.804, 0.4849, 0.2513], ["Zr", 0.2027, 0.2795, 0.8566], ["Pr", 0.9446, 0.0127, 0.575], ["O", 0.6259, 0.4148, 0.0031], ["O", 0.7176, 0.6516, 0.5048], ["N", 0.1948, 0.1171, 0.9866], ["O", 0.0129, 0.8059, 0.5426], ["Zr", 0.3398, 0.8933, 0.3324], ["N", 0.2509, 0.2998, 0.3411], ["O", 0.6027, 0.6378, 0.2742], ["O", 0.0467, 0.7399, 0.1615], ["Pr", 0.6305, 0.6505, 0.8568], ["O", 0.4643, 0.2272, 0.1497], ["Pr", 0.2334, 0.41, 0.5166], ["O", 0.3855, 0.2617, 0.5574], ["Pr", 0.4341, 0.2374, 0.3515], ["Pr", 0.3488, 0.0625, 0.5819], ["N", 0.9819, 0.9938, 0.8041], ["N", 0.2506, 0.8307, 0.7531], ["Zr", 0.6539, 0.3751, 0.8301], ["O", 0.565, 0.3948, 0.3852], ["O", 0.0489, 0.0956, 0.1778], ["Zr", 0.4208, 0.3004, 0.7213], ["N", 0.7489, 0.0015, 0.8617], ["Pr", 0.6218, 0.8478, 0.2519], ["Pr", 0.6158, 0.1956, 0.0345], ["Zr", 0.8876, 0.6039, 0.8579], ["O", 0.5157, 0.0264, 0.9694], ["N", 0.1554, 0.9991, 0.5907], ["Pr", 0.6402, 0.4564, 0.5485], ["O", 0.2218, 0.3486, 0.012], ["O", 0.8666, 0.1711, 0.6889], ["O", 0.7429, 0.2385, 0.8742], ["Pr", 0.1074, 0.7184, 0.342], ["Pr", 0.3758, 0.6064, 0.6998], ["Pr", 0.1082, 0.9171, 0.0946], ["Pr", 0.8514, 0.3944, 0.0827], ["O", 0.7528, 0.9646, 0.5845], ["N", 0.7726, 0.4836, 0.7827], ["Pr", 0.4309, 0.6293, 0.3721], ["O", 0.0279, 0.3495, 0.1667], ["O", 0.4904, 0.2728, 0.8776], ["O", 0.9382, 0.6141, 0.406], ["O", 0.8347, 0.4379, 0.5317], ["O", 0.6778, 0.019, 0.1471], ["Pr", 0.409, 0.4374, 0.9682], ["Pr", 0.2192, 0.4298, 0.205], ["Zr", 0.8837, 0.8643, 0.8603], ["N", 0.8047, 0.7312, 0.7735], ["N", 0.8049, 0.7686, 0.2495], ["O", 0.6, 0.3039, 0.6751], ["N", 0.1823, 0.9218, 0.2715], ["N", 0.292, 0.4036, 0.7663], ["Pr", 0.9348, 0.3609, 0.6889], ["Zr", 0.8921, 0.1339, 0.858], ["Pr", 0.3662, 0.0576, 0.0851], ["Zr", 0.0714, 0.2138, 0.0542], ["O", 0.9039, 0.1706, 0.0319], ["N", 0.9951, 0.7354, 0.9204], ["O", 0.3423, 0.6204, 0.921], ["O", 0.4106, 0.5075, 0.1573], ["N", 0.3552, 0.056, 0.3817], ["N", 0.0329, 0.2601, 0.8642], ["O", 0.5739, 0.7904, 0.992], ["O", 0.1838, 0.6429, 0.6348], ["N", 0.5238, 0.7361, 0.7299], ["Pr", 0.3812, 0.729, 0.0822], ["Pr", 0.6657, 0.0987, 0.7], ["Pr", 0.8515, 0.0991, 0.2159], ["Zr", 0.1793, 0.82, 0.5937], ["N", 0.5082, 0.983, 0.6697], ["O", 0.5081, 0.8154, 0.403], ["O", 0.0071, 0.546, 0.756], ["O", 0.2802, 0.8795, 0.005], ["N", 0.8365, 0.8726, 0.0314], ["O", 0.0582, 0.3505, 0.5412], ["Pr", 0.6145, 0.8283, 0.5798], ["Pr", 0.9029, 0.653, 0.5922], ["O", 0.7409, 0.2612, 0.1755], ["Pr", 0.159, 0.6648, 0.8356], ["Zr", 0.8897, 0.7288, 0.1022], ["Zr", 0.674, 0.9335, 0.9959], ["Zr", 0.7756, 0.6298, 0.3375], ["O", 0.3022, 0.1713, 0.7602], ["O", 0.4395, 0.8928, 0.1879], ["O", 0.831, 0.5864, 0.0206], ["O", 0.299, 0.7043, 0.2543]]}, "structure_after_r2scan": {"lattice_angstrom": [[11.827, 0.099, -0.213], [0.099, 11.74, -0.097], [-0.213, -0.097, 12.192]], "sites_fractional": [["O", 0.9297, 0.0895, 0.3769], ["Pr", 0.6038, 0.4449, 0.2077], ["Pr", 0.9592, 0.4347, 0.3588], ["Pr", 0.1432, 0.0365, 0.7873], ["O", 0.5569, 0.497, 0.8146], ["O", 0.2744, 0.79, 0.4682], ["O", 0.43, 0.5181, 0.5386], ["Pr", 0.4477, 0.9107, 0.8136], ["O", 0.1419, 0.5267, 0.3708], ["Pr", 0.1347, 0.1137, 0.3614], ["N", 0.7943, 0.5087, 0.2344], ["Zr", 0.2165, 0.2807, 0.8604], ["Pr", 0.9352, 0.0187, 0.5553], ["O", 0.6347, 0.3971, 0.013], ["O", 0.6887, 0.646, 0.4978], ["N", 0.2, 0.13, 0.977], ["O", 0.0185, 0.8002, 0.5408], ["Zr", 0.3212, 0.8933, 0.3335], ["N", 0.2596, 0.311, 0.3244], ["O", 0.5793, 0.6473, 0.2741], ["O", 0.0267, 0.7295, 0.1661], ["Pr", 0.6394, 0.6713, 0.8684], ["O", 0.454, 0.2095, 0.1518], ["Pr", 0.239, 0.3993, 0.4982], ["O", 0.3836, 0.2529, 0.5523], ["Pr", 0.4333, 0.2279, 0.3454], ["Pr", 0.3411, 0.0579, 0.5768], ["N", 0.9434, 0.0123, 0.8151], ["N", 0.2542, 0.8768, 0.7552], ["Zr", 0.6701, 0.3603, 0.8386], ["O", 0.5699, 0.3778, 0.3779], ["O", 0.0634, 0.1099, 0.1776], ["Zr", 0.4311, 0.2744, 0.7208], ["N", 0.6916, 0.9075, 0.8537], ["Pr", 0.6079, 0.8674, 0.2681], ["Pr", 0.6083, 0.1909, 0.0442], ["Zr", 0.9122, 0.5939, 0.8485], ["O", 0.5117, 0.0156, 0.9832], ["N", 0.1397, 0.0093, 0.5797], ["Pr", 0.636, 0.4429, 0.5406], ["O", 0.2184, 0.3649, 0.0129], ["O", 0.8582, 0.1814, 0.6722], ["O", 0.731, 0.192, 0.8815], ["Pr", 0.0942, 0.7249, 0.3487], ["Pr", 0.3886, 0.5891, 0.7115], ["Pr", 0.0899, 0.9046, 0.0967], ["Pr", 0.8477, 0.4056, 0.0665], ["O", 0.7678, 0.9344, 0.5985], ["N", 0.8319, 0.414, 0.8468], ["Pr", 0.432, 0.6457, 0.3971], ["O", 0.0348, 0.3777, 0.1677], ["O", 0.5037, 0.2636, 0.878], ["O", 0.9245, 0.6268, 0.3984], ["O", 0.8329, 0.4475, 0.5217], ["O", 0.6741, 0.0246, 0.1586], ["Pr", 0.4226, 0.4353, 0.9599], ["Pr", 0.2259, 0.4614, 0.2041], ["Zr", 0.8723, 0.8625, 0.8634], ["N", 0.8068, 0.7009, 0.7692], ["N", 0.7862, 0.7819, 0.2498], ["O", 0.6087, 0.3029, 0.6817], ["N", 0.1604, 0.9146, 0.2784], ["N", 0.3213, 0.3939, 0.7724], ["Pr", 0.954, 0.3568, 0.6518], ["Zr", 0.9068, 0.1816, 0.8467], ["Pr", 0.3555, 0.0476, 0.0846], ["Zr", 0.0933, 0.2321, 0.0714], ["O", 0.9332, 0.2133, 0.0169], ["N", 0.0026, 0.7399, 0.9097], ["O", 0.3629, 0.6241, 0.9241], ["O", 0.4162, 0.5046, 0.1405], ["N", 0.3384, 0.0561, 0.3807], ["N", 0.0595, 0.2571, 0.8055], ["O", 0.5904, 0.7716, 0.0443], ["O", 0.207, 0.6648, 0.6725], ["N", 0.5145, 0.7404, 0.7327], ["Pr", 0.3981, 0.711, 0.1001], ["Pr", 0.6881, 0.0715, 0.7196], ["Pr", 0.8564, 0.0994, 0.1997], ["Zr", 0.1796, 0.8225, 0.6013], ["N", 0.5129, 0.9998, 0.6622], ["O", 0.4991, 0.8311, 0.4194], ["O", 0.9884, 0.5462, 0.7084], ["O", 0.2578, 0.8454, 0.0191], ["N", 0.8509, 0.8912, 0.0379], ["O", 0.0633, 0.3213, 0.4976], ["Pr", 0.6092, 0.8213, 0.5902], ["Pr", 0.8869, 0.6597, 0.5867], ["O", 0.7526, 0.2629, 0.1705], ["Pr", 0.1939, 0.7241, 0.864], ["Zr", 0.868, 0.7308, 0.1102], ["Zr", 0.6669, 0.9177, 0.0139], ["Zr", 0.7582, 0.6403, 0.3343], ["O", 0.3076, 0.159, 0.7586], ["O", 0.4219, 0.8899, 0.1968], ["O", 0.8211, 0.6034, 0.0021], ["O", 0.2932, 0.6783, 0.2611]]}, "run_times": ["r²SCAN and HSE06 on the channel's crystal in our DFT code (4 atoms): 11 s on 16 vCPUs (Intel Xeon).", "melt, quench and vibrations of the glass with PET-MAD, 6 runs (97 atoms): 1,571 to 1,630 s each on 4 vCPUs (AMD EPYC).", "r²SCAN relaxation of the glass in our DFT code, 6 runs (97 atoms): 340 to 2,204 s each on 16 vCPUs (AMD EPYC, Intel Xeon).", "levels of the glass in our DFT code, once with HSE06 and twice with dielectric-dependent PBE0, 6 runs (97 atoms): 282 to 773 s each on 16 vCPUs (AMD EPYC, Intel Xeon).", "melt and quench of the insulator on the channel with PET-MAD, 10 runs (273 atoms): 1,049 to 1,931 s each on 16 vCPUs (AMD EPYC).", "r²SCAN relaxation of the stack in our DFT code, 10 runs (363 atoms): 423 to 1,764 s each on 16 vCPUs (AMD EPYC, Intel Xeon)."]}